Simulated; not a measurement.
{"formula": "NaHF2", "space_group": "R-3m", "property": "large polarons", "method": {"name": "r²SCAN, by Fröhlich's model and Feynman's solution of it, from the band masses, the Born charges and the vibrations at Γ", "program": "dft", "known_error": "In our tests on six simple semiconductors and halides, the electrons' coupling lay within 20% of the value that follows from measurements in five (listed by Devreese, arXiv:cond-mat/0004497) and was half of it in CuCl (whose measured phonon we took from memory), and holes, edges of d or f bands and compounds of Pb, Bi or Po weren't tested."}, "notes": ["Masses are in electron masses, at the polar phonons' energy from each band edge, and α is the Fröhlich coupling. The model leaves out short-range forces, which can trap a carrier whatever its α.", "Here k is in the reciprocal vectors of the cell that is given.", "The remaining notes are on the crystal's structure and ground state.", "The gap of a halide in r²SCAN is typically 25 to 35% too narrow, by our tests."], "values": {"electron_frohlich_coupling": 4.08, "electron_polaron_binding_meV": 370, "electron_polaron_mass_m_e": 1.6, "hole_frohlich_coupling": 12.6, "hole_polaron_binding_meV": null, "hole_polaron_mass_m_e": null, "mean_longitudinal_polar_phonon_meV": 85}, "structure": {"cell": {"a": 3.427, "c": 13.712}, "sites": [["Na", "3a", 0, 0, 0], ["H", "3b", 0, 0, 0.5], ["F", "6c", 0, 0, 0.4172]], "relaxed_in": "r²SCAN", "starting_structure": "a measured one, of the deuterated compound, from the Crystallography Open Database"}, "ground_state": {"method": "r²SCAN", "program": "dft", "energy_above_hull_meV_per_atom": 0, "magnetic_order": "none"}, "notes_on_the_results": {"notes": ["ε∞ is 1.69 and ε₀ is 5.18, and 1/ε∞ − 1/ε₀, as a mean over directions, is 0.373. The longitudinal polar modes that screen most lie between 40 and 247 meV. One mean stands for them only roughly.", "Electrons, at Γ: the conductivity mass is 0.63, and α uses ⟨√m⟩² = 0.63. Summed over the polar modes, α is 4.08, and with a mean phonon of 85 meV the length √(ħ/2mω) is 8.4 Å. The polaron is bound by 370 meV, and its mass is 1.6.", "Holes, at the zone-boundary point k = (0, 0, 1.5): the conductivity mass is 6.5, and α uses ⟨√m⟩² = 6.0, over 2 bands. Summed over the polar modes, α is 12.64, and with a mean phonon of 83 meV the length √(ħ/2mω) is 2.8 Å. The polaron is bound by 1650 meV, and its mass is 3200. The bands' mixing, which is left out, would make the polaron heavier. By direction and band, the masses run from about 3.1 to 14 or more, so one mass stands for them only roughly. The polaron's binding and mass count as no value, since so strongly coupled a carrier may well trap itself and hop, which a large polaron's model doesn't describe. Another valley at a point near k = (0.09, 0.09, 0), 0.05 eV further from the gap, is left out."]}, "run_times": {"this_property": ["r²SCAN DFPT Γ-point phonons, permittivity and Born charges with their ground state (4 atoms, 196 k-points, further k-points of its own for the field's response): 11 s on 4 vCPUs (AMD EPYC).", "r²SCAN single point with band energies, 5 runs (4 atoms, 196 k-points): from 3 s (bands at 11 k-points) to 5 s (bands at 56 k-points) on 4 vCPUs (AMD EPYC), summing to 21 s.", "Together these used 2.1 vCPU-minutes."]}}